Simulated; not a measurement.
{"formula": "Ru5CuGa6", "space_group": "Immm", "property": "Mössbauer parameters", "of": {"nucleus": "99Ru"}, "method": {"name": "r²SCAN", "program": "dft", "known_error": "In our tests its isomer shifts missed 11 measured ones by 0.06 mm/s on average, of a range of 1.9."}, "notes": ["The parameters are for atoms at rest. Velocities are for the γ ray of 89.4 keV. The coupling is eQVzz, for the excited level's tabulated quadrupole moment Q of +231 mb (Stone, IAEA, INDC(NDS)-0833, 2021). A site's number counts its element's sites in the structure's order.", "The isomer shift is against Ru metal, from the density at the nucleus by a straight line that is fitted to the measured shifts of 11 sites. Four of those are complex ions, which we calculated in salts of our own choice. We haven't compared this nucleus's calculated couplings with measured ones."], "values": {"sites": {"Ru1": {"isomer_shift_mm_per_s": -0.58, "quadrupole_coupling_mm_per_s": 0.47, "Vzz_1e21_V_per_m2": 6.08, "asymmetry": 0.21, "Vzz_axis": "along b"}, "Ru2": {"isomer_shift_mm_per_s": -0.65, "quadrupole_coupling_mm_per_s": -0.18, "Vzz_1e21_V_per_m2": -2.36, "asymmetry": 0.17, "Vzz_axis": "along b"}, "Ru3": {"isomer_shift_mm_per_s": -0.62, "quadrupole_coupling_mm_per_s": 0.09, "Vzz_1e21_V_per_m2": 1.14, "asymmetry": 0.41, "Vzz_axis": "along a"}}, "mean_isomer_shift_mm_per_s": -0.62}, "structure": {"cell": {"a": 4.205, "b": 6.071, "c": 12.63}, "sites": [["Ru", "2a", 0, 0, 0], ["Ru", "4i", 0, 0, 0.3473], ["Ru", "4j", 0.5, 0, 0.1702], ["Cu", "2d", 0.5, 0, 0.5], ["Ga", "4h", 0, 0.266, 0.5], ["Ga", "8l", 0, 0.2434, 0.17]], "relaxed_in": "r²SCAN", "starting_structure": "a calculated one from the Alexandria database"}, "ground_state": {"method": "r²SCAN", "program": "dft", "energy_above_hull_meV_per_atom": 0, "magnetic_order": "none"}, "notes_on_the_results": {"notes": ["At Ru3, a coarser mesh of k-points changes the quadrupole coupling by 0.01 mm/s.", "By Löwdin's projections, Ru1's d orbitals hold 7.62 electrons, and dxy + dx²−y² − (dxz + dyz)/2 − dz² is −0.15, with z along the axis of Vzz; Ru2's d orbitals hold 7.61 electrons, and dxy + dx²−y² − (dxz + dyz)/2 − dz² is +0.05, with z along the axis of Vzz; Ru3's d orbitals hold 7.57 electrons, and dxy + dx²−y² − (dxz + dyz)/2 − dz² is 0.00, with z along the axis of Vzz. These counts move charge from anions to cations, so they compare only between sites with like neighbours, and to about 0.03 electron. A positive imbalance makes Vzz more positive, but uneven p orbitals, which aren't counted, often outweigh it."]}, "run_times": {"this_property": ["r²SCAN single point with electric field gradients (12 atoms, 1,125 k-points): 19 s on 16 vCPUs (AMD EPYC).", "r²SCAN single point with electric field gradients (12 atoms, 540 k-points): 36 s on 4 vCPUs (AMD EPYC).", "r²SCAN single point (12 atoms, 540 k-points): 51 s on 4 vCPUs (AMD EPYC).", "Together these used 11 vCPU-minutes."]}}